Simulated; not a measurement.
{"formula": "La3CuGeSe7", "space_group": "P6_3", "property": "quasiparticle band gap", "method": {"name": "G₀W₀ from r²SCAN with the DFT code's correction for the incomplete basis and the self-energy's off-diagonal terms, without phonons or spin–orbit coupling, but for the values that name the coupling", "program": "The DFT code, with the basis correction and the off-diagonal terms from", "known_error": "In our tests on 40 compounds of Cu, G₀W₀ from r²SCAN with the basis correction and the self-energy's diagonal alone missed 26 measured band gaps by 0.3 eV on average (by 14% in the median) and by 0.8 at worst, and was too wide in 6 and too narrow in 20. It lay from 0.19 eV below to 0.78 eV above the 14 measured optical gaps, which excitons can lower, and differed from them by 7% in the median. Spin–orbit coupling was included in those tests."}, "notes": ["For the gap with spin–orbit coupling, each band edge is moved as the coupling moves it in r²SCAN.", "Coordinates of k are in the reciprocal axes of the conventional cell."], "values": {"band_gap_eV": 2.38, "gap_type": "indirect, but nearly direct", "valence_top_at": "near k = (0, 0, 0.14)", "conduction_bottom_at": "near k = (0, 0, 0.33)", "least_direct_gap_eV": 2.42, "least_direct_gap_at": "near k = (0, 0, 0.32)", "numerical_error_eV": 0.25, "quasiparticle_weight_at_valence_top": 0.75, "quasiparticle_weight_at_conduction_bottom": 0.78, "gap_between_the_same_states_in_r²SCAN_eV": 1.54, "gap_between_the_same_states_with_bare_exchange_eV": 9.0, "band_gap_with_spin_orbit_eV": 2.3, "gap_type_with_spin_orbit": "indirect", "least_direct_gap_with_spin_orbit_eV": 2.36}, "measured": ["Measured: band gap 2.0 eV (hexagonal, approximate value)."], "structure": {"cell": {"a": 10.718, "c": 6.154}, "sites": [["La", "6c", 0.1306, 0.3562, 0], ["Cu", "2a", 0, 0, 0.0274], ["Ge", "2b", "1/3", "2/3", 0.4147], ["Se", "2b", "1/3", "2/3", 0.7924], ["Se", "6c", 0.0926, 0.2524, 0.5165], ["Se", "6c", 0.1006, 0.5797, 0.2644]], "relaxed_in": "r²SCAN+rVV10", "starting_structure": "a measured one from the Crystallography Open Database"}, "ground_state": {"method": "r²SCAN+rVV10", "program": "dft", "energy_above_hull_meV_per_atom": 0, "band_gap_eV": 1.53, "magnetic_order": "none"}, "notes_on_the_results": {"notes": ["G₀W₀ starts from r²SCAN without rVV10, whose gap on this structure is 1.54 eV.", "At their nearest, the two edges' k-points lie 0.19 Å⁻¹ apart.", "On 12 k-points, with the screening and the empty bands cut off at 100 eV, G₀W₀'s gap is an unconverged 2.33 eV between the two states that form the edges with the basis correction, but before the bands mix. Extrapolating the mesh, from 2 and 12 points, changes that by +0.01 eV. The DFT code's own correction for the incomplete basis, taken from two further runs on that finer mesh, one without it and one with it and with the program's own choice of bands and screening cutoff, changes it by +0.13 eV. The self-energy's off-diagonal terms, which let the bands mix, are from one more run on that mesh, with more bands, and change the gap by −0.09 eV. An edge lies between the mesh's points, where the correction is interpolated. The numerical error is about ±0.25 eV, mostly from the basis. The basis's share of that error isn't measured for this crystal, but is taken as 40% of the correction, and at least 0.25 eV. That of the mixing is taken as 1% of the gap.", "r²SCAN can mix the empty f levels of La with the d levels, which the off-diagonal terms can undo.", "The weights Z, the gaps between the same states and any remark on the bands' order are for the states before they mix.", "The compact d and f levels of Cu and La converge very slowly with the basis in GW, so where they form a band edge, the gap rests on the DFT code's correction for that basis, and may be off by a few tenths of an eV.", "The quasiparticle equation is linearised, but for the off-diagonal terms' effect, which is the difference between its roots with and without them. The weights Z are from the runs without the basis correction.", "The DFT code gives the quasiparticle levels and their correction for the basis, and our own scripts extrapolate them in k-points and interpolate them onto a denser mesh of k-points."]}, "run_times": {"this_property": ["G₀W₀@r²SCAN quasiparticle energies with their ground state (24 atoms, 2 k-points, 1,568 bands, 100 eV screening cutoff): 1.7 min on 4 vCPUs (Intel Xeon).", "G₀W₀@r²SCAN quasiparticle energies with their ground state (24 atoms, 12 k-points, 1,568 bands, 100 eV screening cutoff): 3.6 min on 16 vCPUs (Intel Xeon).", "r²SCAN+rVV10 single point with band energies (24 atoms, 36 k-points, bands at 1 k-point): 56 s on 4 vCPUs (Intel Xeon).", "r²SCAN+rVV10 single point with band energies (24 atoms, 36 k-points, bands at 6 k-points): 20 s on 16 vCPUs (AMD EPYC).", "G₀W₀@r²SCAN quasiparticle energies without the basis correction, with their ground state (24 atoms, 12 k-points, 1,568 bands, 100 eV screening cutoff): 5.9 min on 16 vCPUs (Intel Xeon).", "G₀W₀@r²SCAN quasiparticle energies with the basis correction, with their ground state (24 atoms, 12 k-points, 1,031 bands, 100 eV screening cutoff): 4.2 min on 16 vCPUs (Intel Xeon).", "G₀W₀@r²SCAN quasiparticle energies with the basis correction and off-diagonal terms, with their ground state (24 atoms, 12 k-points, 1,211 bands, 100 eV screening cutoff): 22 min on 16 vCPUs (Intel Xeon).", "r²SCAN single point (24 atoms, 36 k-points): 44 s on 4 vCPUs (AMD EPYC).", "r²SCAN single point (24 atoms, 96 k-points): 24 s on 16 vCPUs (AMD EPYC).", "r²SCAN single point with band energies, 2 runs (24 atoms, 36 k-points): 26 s (bands at 18 k-points) and 40 s (bands at 38 k-points) on 16 vCPUs (AMD EPYC).", "r²SCAN single point with band energies (24 atoms, 36 k-points, bands at 6 k-points): 83 s on 4 vCPUs (Intel Xeon).", "r²SCAN+SOC single point with band energies (24 atoms, 36 k-points, with a search for the band edges over many further k-points): 64 s on 16 vCPUs (AMD EPYC).", "Together these used 11 vCPU-hours."]}}